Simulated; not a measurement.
{"series": "Crystals of La with 1 ligand bound by 2 N, 3 ligands bound by 2 O", "what_changes": "the ligands, or the crystal's form", "about": "These values are gathered from the members' own records, and the series may have further members that aren't given here. A pair of members is compared in the methods that have both. The methods disagree on it if two put it in opposite orders, each by more than any stated margin, and it's otherwise too close to tell if one is within that margin. Signs are counted likewise. A percentage is null where the mean size is within the margin. Agreement between methods doesn't show that they're right.", "quantities": [{"quantity": "the static energy of sublimation, in kJ/mol", "methods_and_checks": ["Plane-wave PAW DFT in VASP 6.6.1, at 520 eV, without spin–orbit coupling. rev-vdW-DF2 relaxed the crystal, with its cell and in its starting symmetry unless a mode at Γ proved clearly unstable, and the free molecule. r²SCAN-D4, r²SCAN+rVV10 and, in all but the dearest crystals, PBE0-D4 are single points on those structures. The compound is taken to stay this crystal and to evaporate whole: melting, other crystal forms, the loss of a ligand and decomposition weren't calculated, so a value doesn't show that it can be sublimed. In a check against measurements, rev-vdW-DF2 met our marks for enthalpies and temperatures, but missed our mark for changes between like compounds. They're mostly halides, carbonyls, cyclopentadienyls and β-diketonates, with no amide or alkoxide. Some vibrations, single points and gases' shapes were redone after its first scores. On 69 measured crystals the enthalpy's mean error was 13% in rev-vdW-DF2, 13% in r²SCAN-D4, 19% in r²SCAN+rVV10 and 11% in PBE0-D4, with biases of +8%, +3%, +17% and +3%. Part of that is the measurements', as two of one compound differ by 13% on average, in the 39 that have several. In rev-vdW-DF2 the change between 92 like pairs was off by 14 kJ/mol (81% of its mean size), with the right sign in 40 of the 53 changes of 10 kJ/mol or more. On 29, the kelvins at which a measured pressure is reached were off by 8%, 12%, 8% and 12%, in that order of methods, and the pressures by a mean 1.0, 1.6, 1.0 and 1.7 powers of ten. For the 16 metal-organics, hypothetical packings included, log10 of the calculated pressure over the measured one averaged +1.2, +1.9, +0.1 and +2.4, and 9 M(acac)3's entropies of sublimation were 12 to 20% too high, which r²SCAN+rVV10's high enthalpies offset. Hypothetical packings were off by 24% in 25 enthalpies and 15% in 6 temperatures, in rev-vdW-DF2. The worst temperature, ZrBr4's, was off by -44%."], "members": [{"member": "La(C9H15O2)3(bipy) (C9H15O2 is CC(C)C(=O)C=C([O-])C(C)C; bipy is c1ccnc(c1)-c1ccccn1) in P-1, hypothetical, packed as its analogue in COD 7233509", "rev-vdW-DF2": 197.9, "r²SCAN-D4": 179.4, "r²SCAN+rVV10": 205.9, "PBE0-D4": 173.6}, {"member": "La(C9H15O2)3(phen) (C9H15O2 is CC(C)C(=O)C=C([O-])C(C)C; phen is c1cnc2c(c1)ccc1cccnc12) in P2_1/c, hypothetical, packed as its analogue in COD 7229401", "rev-vdW-DF2": 199.2, "r²SCAN-D4": 179.3, "r²SCAN+rVV10": 206.1}, {"member": "La(thd)3(bipy) (thd is CC(C)(C)C(=O)C=C([O-])C(C)(C)C; bipy is c1ccnc(c1)-c1ccccn1) in P-1, hypothetical, packed as its analogue in COD 1519646", "note": "Free La(thd)3(bipy) has 2 modes under 15 cm⁻¹ in size. Unless it's only a group's turning, such a mode swings too far in the harmonic model, and each may overstate the pressure two to four times.", "rev-vdW-DF2": 216.4, "r²SCAN-D4": 192.0, "r²SCAN+rVV10": 225.1, "PBE0-D4": 185.4}, {"member": "La(ptac)3(bipy) (ptac is CC(C)(C)C(=O)C=C([O-])C(F)(F)F; bipy is c1ccnc(c1)-c1ccccn1) in P-1, hypothetical, packed as its analogue in COD 7045186", "rev-vdW-DF2": 213.4, "r²SCAN-D4": 197.0, "r²SCAN+rVV10": 229.4, "PBE0-D4": 189.0}, {"member": "La(bipy)(hfac)3 (bipy is c1ccnc(c1)-c1ccccn1; hfac is FC(F)(F)C(=O)C=C([O-])C(F)(F)F) in P-1, hypothetical, packed as its analogue in COD 4335318", "rev-vdW-DF2": 173.0, "r²SCAN-D4": 168.5, "r²SCAN+rVV10": 204.1, "PBE0-D4": 152.8}], "agreement": {"margin": 2.0, "all methods": {"on_each_member's_sign": {"agree": 5, "disagree": 0}, "on_each_pair's_order": {"agree": 6, "disagree": 1, "too_close_to_tell": 3}}, "r²SCAN-D4 against rev-vdW-DF2": {"on_each_member's_sign": {"agree": 5, "disagree": 0}, "on_each_pair's_order": {"agree": 8, "disagree": 1, "too_close_to_tell": 1}, "mean_difference": -16.7, "mean_absolute_difference_as_percent_of_the_mean_size": 8.4, "mean_absolute_difference_in_changes_between_members_as_percent_of_their_mean_size": 42.3}, "r²SCAN+rVV10 against rev-vdW-DF2": {"on_each_member's_sign": {"agree": 5, "disagree": 0}, "on_each_pair's_order": {"agree": 6, "disagree": 1, "too_close_to_tell": 3}, "mean_difference": 14.1, "mean_absolute_difference_as_percent_of_the_mean_size": 7.1, "mean_absolute_difference_in_changes_between_members_as_percent_of_their_mean_size": 55.1}, "PBE0-D4 against rev-vdW-DF2": {"on_each_member's_sign": {"agree": 4, "disagree": 0}, "on_each_pair's_order": {"agree": 5, "disagree": 1}, "mean_difference": -25.0, "mean_absolute_difference_as_percent_of_the_mean_size": 12.5, "mean_absolute_difference_in_changes_between_members_as_percent_of_their_mean_size": 22.3}}}]}